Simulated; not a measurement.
{"formula": "Sc3Cu2Ga9", "space_group": "Immm", "property": "Bader charges", "method": {"name": "r²SCAN, with Bader's analysis of the density", "program": "our DFT code", "known_error": "In our tests on over 100 crystals, our DFT code's and VASP's mean charges of an element differed by 0.01 e in the median, and by about 0.3 e at most, in perchlorates, where our DFT code's match a calculation with all the electrons."}, "notes": ["Sites are numbered by element in the order of the structure's list, and are given only where an element's atoms differ by 0.05 e or more.", "A Bader charge is not an oxidation state: in a salt it's usually smaller, and in an alloy it also counts how the atoms share the space.", "Our own script averages the atoms' charges, and gives any maximum of the density on a bond between two like atoms of a non-metal or metalloid to those atoms.", "Electrons between the atoms, as in an electride, count as an atom's unless the density has a maximum there."], "structure": {"cell": {"a": 4.007, "b": 9.767, "c": 11.736}, "sites": [["Sc", "2a", 0, 0, 0], ["Sc", "4i", 0, 0, 0.3168], ["Cu", "4h", 0, 0.2082, 0.5], ["Ga", "2d", 0.5, 0, 0.5], ["Ga", "8l", 0, 0.2828, 0.1336], ["Ga", "8l", 0, 0.3748, 0.3423]], "relaxed_in": "r²SCAN", "starting_structure": "a calculated one from the Alexandria database"}, "values": {"mean_charges_e": {"Sc": 1.49, "Cu": -0.44, "Ga": -0.4}, "charges_of_unlike_sites_e": {"Ga1": -0.4, "Ga2": -0.26, "Ga3": -0.54}, "mean_basin_volumes_Å3": {"Sc": 12.2, "Cu": 14.8, "Ga": 18.2}}, "ground_state": {"method": "r²SCAN", "program": "our DFT code", "energy_above_hull_meV_per_atom": 26, "magnetic_order": "none"}, "run_times": {"this_property": ["Our DFT code, r²SCAN single point with Bader charges (14 atoms, 375 k-points): 25 s on 16 vCPUs (Intel Xeon)."]}}